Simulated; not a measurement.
{"formula": "La4Rh6O19", "space_group": "I23", "property": "electric field gradients and quadrupole couplings", "method": {"name": "r²SCAN", "program": "dft", "known_error": "In our tests on 74 crystals, none a known magnet or with a U, 83 quadrupole couplings lay typically 10% from the measured ones, but small ones can be far off, and in four salts with nearly degenerate d orbitals Fe's Mössbauer splittings were mostly 1.6 to 3 times too large."}, "notes": ["The gradients are for atoms at rest. Vzz is the tensor's principal value of largest size. A coupling is the size of eQVzz/h, for the isotope's tabulated quadrupole moment Q (Stone, IAEA, INDC(NDS)-0833, 2021). A site's number counts its element's sites in the structure's order.", "The gradients are those of the magnetic state, whose order, uneven filling of the orbitals or slight distortion can give a site a gradient or an asymmetry that the structure's symmetry forbids. Where it makes a site's atoms differ, the largest is given. An NQR line leaves out the hyperfine field of that order, which would split it.", "The remaining notes are on the crystal's structure and ground state.", "Without a U, r²SCAN can turn an insulating oxide or halide with moments into a metal.", "r²SCAN can give a metal moments that are too large, or that the real one lacks, and can choose the wrong order."], "caution": "Some of these results are doubtful; see the notes after them.", "structure": {"cell": {"a": 8.967}, "sites": [["La", "8c", 0.1612, 0.1612, 0.1612], ["Rh", "12e", 0.1611, 0.5, 0], ["O", "2a", 0, 0, 0], ["O", "12d", 0.3489, 0, 0], ["O", "24f", 0.0349, 0.2865, 0.6779]], "relaxed_in": "r²SCAN", "starting_structure": "a calculated one from the Alexandria database"}, "values": {"sites": {"La": {"Vzz_1e21_V_per_m2": 5.1, "asymmetry": 0.0, "Vzz_axis": "along ⟨111⟩ (towards a neighbouring O)", "isotope": "139La", "quadrupole_coupling_size_MHz": 25.4, "highest_NQR_line_MHz": 5.45}, "Rh": {"Vzz_1e21_V_per_m2": -6.86, "asymmetry": 0.42}, "O1": {"Vzz_1e21_V_per_m2": 0.0}, "O2": {"Vzz_1e21_V_per_m2": -5.92, "asymmetry": 0.43, "isotope": "17O", "quadrupole_coupling_size_MHz": 3.67, "highest_NQR_line_MHz": 1.06}, "O3": {"Vzz_1e21_V_per_m2": 7.63, "asymmetry": 0.69, "isotope": "17O", "quadrupole_coupling_size_MHz": 4.72, "highest_NQR_line_MHz": 1.32}}}, "ground_state": {"method": "r²SCAN", "program": "dft", "energy_above_hull_meV_per_atom": 10, "magnetic_order": "ferromagnetic", "kind_of_order_is_decided_in_this_method": false}, "notes_on_the_results": {"notes": ["Among the atoms of La, Vzz lies along 4 different directions.", "At Rh, O2 and O3, a coarser mesh of k-points may change the gradient by up to a quarter, or by 0.04 × 10²¹ V/m² where it is small.", "The remaining notes are on the crystal's structure and ground state.", "The magnetic order is undecided, since the lowest states are too close to rank with confidence.", "The ground state leaves out spin–orbit coupling, which is strong on Rh, and can change or remove the moments, and with them the order and any gap."]}, "run_times": {"this_property": ["r²SCAN single point with electric field gradients, 2 runs (29 atoms, spin-polarised): 30 s (256 k-points) and 43 s (6×6×6 k-mesh) on 16 vCPUs (AMD EPYC)."]}}